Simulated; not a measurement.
{"formula": "YMn2Se4", "space_group": "Cmcm", "property": "band gap", "method": {"name": "HSE06, without phonons or spin–orbit coupling", "program": "dft", "known_error": "In our tests HSE06 and r²SCAN disagreed on which magnets are half-metals, as on Co₂MnSi and Co₂FeSi, and we have no test of one spin's gap against measurement."}, "notes": ["HSE06 exaggerates a metal's splitting of the spins, and can make a half-metal of one that really has no such gap, or no moments.", "The calculation keeps the crystal's symmetry, so it could miss a gap that needs orbitals or charges to order, or atoms to pair.", "The remaining notes are on the crystal's structure and ground state.", "Without a U, r²SCAN can turn an insulating sulfide or selenide with moments into a metal, as r²SCAN did GaV₄S₈ in our tests, though most such metals had no gap in HSE06 either.", "r²SCAN can give a metal moments that are too large, or that the real one lacks, and can choose the wrong order."], "values": {"band_gap_eV": 0.0, "gap_of_one_spin_eV": 1.53}, "structure": {"cell": {"a": 3.865, "b": 12.644, "c": 12.604}, "sites": [["Y", "4c", 0, 0.1122, 0.25], ["Mn", "8f", 0, 0.3674, 0.066], ["Se", "4a", 0, 0, 0], ["Se", "4c", 0, 0.4483, 0.25], ["Se", "8f", 0, 0.2769, 0.6148]], "relaxed_in": "r²SCAN", "starting_structure": "a calculated one from the Alexandria database"}, "ground_state": {"method": "r²SCAN", "program": "dft", "energy_above_hull_meV_per_atom": 34, "band_gap_eV": 0.0, "magnetic_order": "ferromagnetic"}, "notes_on_the_results": {"notes": ["It is a half-metal in HSE06: the minority spin has a gap of 1.53 eV, with the Fermi level about 0.4 eV above the gap's lower edge.", "In r²SCAN it is a half-metal too."]}, "run_times": {"this_property": ["HSE06 single point with band energies, 2 runs (14 atoms, 96 k-points, bands at 9 k-points, spin-polarised): 1.7 to 2.4 min each on 32 vCPUs.", "PBEsol+U single point, 2 runs (14 atoms, 12 k-points, spin-polarised): 9 to 13 s each on 4 vCPUs.", "PBEsol+U search for the lowest filling of the orbitals (14 atoms, 12 k-points, spin-polarised, light settings): 16 s on 4 vCPUs (Intel Xeon).", "Together these used 2.2 vCPU-hours."]}}